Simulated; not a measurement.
{"formula": "PaTcPO", "space_group": "P4/nmm", "property": "band gap", "method": {"name": "HSE06, without phonons or spin–orbit coupling", "program": "dft", "known_error": "In our tests HSE06 left no gap in two magnets that are measured to have one of about 1 eV or more."}, "notes": ["The calculation keeps the crystal's symmetry, so it could miss a gap that needs orbitals or charges to order, or atoms to pair.", "The remaining notes are on the crystal's structure and ground state.", "Few compounds of Pa have been made, so a missing competing phase is likelier than usual.", "A partly filled 5f shell has several states in r²SCAN, and a calculation can end in one that is up to 0.1 eV per atom above the lowest, with another gap and another ranking of the magnetic orders. In our tests, r²SCAN's volumes for metals with moments on uranium, plutonium or americium ran from 6% too small to 15% too large.", "The ground state's moments on protactinium are the spins alone, without the orbital moments that spin–orbit coupling brings. The real moments on protactinium, and their order, may be quite different, and in many such metals they vanish.", "DFT can miss strong correlation in the 5f bands of protactinium, so the real states at the Fermi level may be quite different.", "r²SCAN can give a metal moments that are too large, or that the real one lacks, and can choose the wrong order."], "values": {"band_gap_eV": 0.0, "sizes_of_the_largest_moments_within_atomic_spheres_μB": {"Pa": 0.5}}, "structure": {"origin_choice": 2, "cell": {"a": 4.027, "c": 7.571}, "sites": [["Pa", "2c", 0.25, 0.25, 0.3326], ["Tc", "2a", 0.75, 0.25, 0], ["P", "2c", 0.25, 0.25, 0.8425], ["O", "2b", 0.75, 0.25, 0.5]], "relaxed_in": "r²SCAN", "starting_structure": "a calculated one from the Alexandria database"}, "ground_state": {"method": "r²SCAN", "program": "dft", "energy_above_hull_meV_per_atom": 10, "band_gap_eV": 0.0, "band_gap_with_spin_orbit_eV": 0.0, "magnetic_order": "ferromagnetic"}, "notes_on_the_results": {"notes": ["Neither spin has a gap at the Fermi level in HSE06.", "The remaining notes are on the crystal's structure and ground state.", "Spin–orbit coupling takes the ground state's density of states at the Fermi level from 0.40 to 0.50 per eV per atom."]}, "run_times": {"this_property": ["HSE06 single point with band energies (8 atoms, 128 k-points, bands at 6 k-points, spin-polarised): 2.1 min on 16 vCPUs (AMD EPYC).", "PBEsol+U single point, 3 runs (8 atoms, 18 k-points, spin-polarised): 7 to 11 s each on 4 vCPUs (Intel Xeon), summing to 28 s.", "PBEsol+U search for the lowest filling of the orbitals (8 atoms, 18 k-points, spin-polarised, light settings): 44 s on 4 vCPUs (Intel Xeon).", "HSE06 single point with band energies, with its SCF unconverged, 2 runs (8 atoms, 128 k-points, bands at 6 k-points, spin-polarised): 50 to 63 s each on 16 vCPUs.", "Together these used 69 vCPU-minutes."]}}